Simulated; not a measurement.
{"formula": "SrRuPdAs2", "space_group": "I-4m2", "property": "a calculation that gave no result", "of": {"calculation": "magnetocrystalline anisotropy", "settings": {"functional": "r2SCAN", "self-consistent": false}}, "method": {"name": "magnetocrystalline anisotropy, for the crystal as relaxed in r²SCAN", "program": "dft"}, "caution": "The crystal's structure or ground state is in some doubt; see the notes after the results.", "structure": {"cell": {"a": 4.067, "c": 12.284}, "sites": [["Sr", "2a", 0, 0, 0], ["Ru", "2c", 0, 0.5, 0.25], ["Pd", "2d", 0, 0.5, 0.75], ["As", "4e", 0, 0, 0.364]], "relaxed_in": "r²SCAN", "starting_structure": "a calculated one from the Alexandria database"}, "ground_state": {"method": "r²SCAN", "program": "dft", "energy_above_hull_meV_per_atom": 99, "magnetic_order": "ferromagnetic", "kind_of_order_is_decided_in_this_method": false}, "notes_on_the_results": {"notes": ["The anisotropy is not settled, since the spins' response to spin–orbit coupling could not be solved.", "The remaining notes are on the crystal's structure and ground state.", "The magnetic order is undecided, since the lowest states are too close to rank with confidence. DFT often gives a metal weak moments that the real one lacks, so this one's may not be real."]}, "run_times": {"this_calculation": ["r²SCAN single point with force-theorem magnetic anisotropy, stopped by an error (5 atoms, 486 k-points, spin-polarised): 23 s on 16 vCPUs (AMD EPYC)."]}}